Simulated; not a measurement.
{"material": "amorphous SiO₂/largely crystalline HfO₂ with an oxide layer of 75% Ta and 25% Nb", "family": "dipole layers between amorphous silica and largely crystalline hafnia", "design": {"dopant": "Ta", "codopant": "Nb", "share": 25}, "added_cations_1e14_per_cm2": {"Nb": 1.81, "Ta": 5.44}, "method": "Learned potentials made this structure. NEP89 quenched the two films, and PET-MAD relaxed them, and then, with every mass set to 25 u, melted the middle of the stack at 5000 K, held it at 3200 K for 4.5 ps, cooled it to 1400 K in 9 ps and then to 100 K, and relaxed it. r²SCAN at 500 eV (PAW, Γ point, dipole correction) then relaxed it for up to 12 steps, towards 0.12 eV/Å. Atoms tagged 0 stayed where the potentials put them, and those tagged 2 moved as one body. The undoped stacks' and crystalline oxides' values were calculated beforehand in the DFT code, with the same PAW files. A threshold shift is the vacuum step of a blank, which is the same stack with a layer of HfO₂, less this stack's.", "check_against_measurements": "This method missed its check: for six elements, differences between mean shifts were 0.32 V off, where 0.25 was allowed and predicting no change gives 0.44. That supports a large change's direction, and not its size. The other quantities are unchecked. No measured shift was compared for Nb.", "limits": "There is no silicon channel, gate metal or fixed charge, and the layer was put at the interface by hand. The potentials have no explicit long-range electrostatics. PET-MAD's energies favour large dipoles more than r²SCAN's do, so it probably exaggerates differences between layers. The slab's free faces can set its gap. The melt's height is fixed by an assumed volume for each oxide, which the added thickness mostly repeats.", "note": "This is one small glass. Its step scatters from glass to glass by 0.6 to 1.2 V, depending on the layer, so only the mean of many is a prediction. A state's shares are as the DFT code divides it among the atoms, and another division would give other shares.", "zero_of_the_shifts": "The blank only adds HfO₂ to HfO₂, which should shift nothing, yet its vacuum step lies 0.26 ± 0.05 V from that of the stack with no layer, for an unknown cause. So the zero of these shifts is unsure by about that much, and those from the blank were mostly more negative than the measured ones. This layer's mean shift is negative from the blank and positive from the stack with no layer, so the calculation doesn't show which way it moves a threshold.", "threshold_shift_of_all_cells_V": {"mean": -0.196, "standard_error": 0.076, "cells": 127, "mean_from_the_stack_with_no_layer": 0.067}, "r2SCAN": {"vacuum_step_hafnia_less_silica_eV": -1.609, "slab_gap_eV": 3.815, "highest_filled_state_shares": {"O": 0.96, "Si": 0.02, "Hf": 0.0, "Ta": 0.0, "Nb": 0.02}, "lowest_empty_state_shares": {"O": 0.34, "Si": 0.0, "Hf": 0.07, "Ta": 0.16, "Nb": 0.42}, "threshold_shift_V": 0.314, "largest_force_left_eV_per_angstrom": 0.916, "dopants": {"Nb": {"effective_coordination_number": 4.27, "oxygen_bond_angstrom": 1.893, "share_of_its_oxygens_on_Si": 0.3, "share_of_its_oxygens_on_Hf": 0.1}, "Ta": {"effective_coordination_number": 4.81, "oxygen_bond_angstrom": 1.925, "share_of_its_oxygens_on_Si": 0.19, "share_of_its_oxygens_on_Hf": 0.59}}, "Si_O_Si_bridges": 43, "oxygens_on_one_Si": 10, "O_O_bonds": 0}, "structure_from_the_learned_potentials": {"cell_angstrom": [10.5, 10.5, 30.0], "elements": "O O Si O O O O Si O O O Si O O O Si O Si Si O O O O O O O Si O Si Si O O O Si O O Si O Si O Si O O O O Si O O Si O Si O O O O Si O O Si O O Si Si O O Si Si O Si Si O O O O Hf O O O O O O O O O Hf Hf O Hf Hf O O Hf O Hf O O O Hf O Hf Hf O O O O O O Hf Hf O O O Hf Hf O O Hf O Hf O O Hf O O O Hf O O O O Hf Hf O Hf O O O Hf O O O O Hf Hf O O O O O O O O O O Ta Nb O O O O O Nb O Ta O Ta Ta Ta O Ta O O", "tags": "1000100110000110010010110010011010101111100110011111001110000100111100112212111222122212111221121121212122212211121212112222122111122211211121211111111111111111111111111111", "positions_angstrom": [[6.421, 8.575, 10.079], [10.329, 9.98, 5.559], [3.38, 1.358, 6.262], [6.757, 5.049, 8.456], [0.782, 9.266, 10.015], [6.169, 8.656, 5.759], [4.841, 9.188, 7.941], [3.043, 7.454, 13.023], [4.354, 4.688, 15.207], [3.032, 5.545, 5.334], [8.821, 7.913, 5.635], [7.364, 7.682, 6.302], [7.902, 3.769, 6.487], [8.582, 7.114, 10.074], [2.284, 2.644, 10.063], [0.332, 0.782, 6.377], [10.494, 8.426, 7.667], [3.61, 2.448, 9.269], [10.331, 9.633, 8.756], [9.469, 2.91, 8.483], [9.272, 4.708, 10.649], [4.723, 3.605, 9.083], [5.984, 5.398, 10.81], [6.23, 0.492, 9.316], [10.488, 4.592, 6.779], [1.016, 7.548, 5.368], [10.145, 3.638, 9.786], [3.54, 8.05, 5.996], [9.413, 3.357, 6.922], [5.138, 5.804, 12.114], [8.678, 0.451, 14.364], [0.295, 0.471, 7.981], [10.488, 2.448, 10.796], [10.304, 8.426, 6.037], [3.938, 8.001, 14.239], [1.853, 0.997, 5.942], [0.684, 8.556, 11.484], [4.422, 4.445, 12.606], [3.714, 0.329, 11.445], [6.732, 0.931, 11.97], [1.361, 2.152, 11.634], [9.912, 2.078, 6.055], [6.963, 6.157, 5.999], [6.875, 2.957, 10.248], [0.818, 4.645, 9.231], [3.625, 4.202, 6.1], [1.872, 6.428, 7.499], [2.096, 8.54, 12.3], [7.849, 8.313, 9.366], [4.081, 9.686, 10.37], [6.077, 4.269, 9.676], [10.105, 9.364, 12.364], [3.558, 1.579, 7.869], [3.666, 2.724, 5.41], [4.517, 1.662, 10.644], [5.366, 9.584, 9.393], [0.736, 9.104, 14.922], [4.324, 0.111, 5.795], [2.386, 6.914, 6.016], [5.187, 4.408, 6.468], [7.48, 7.823, 7.902], [9.399, 6.245, 11.126], [4.714, 9.126, 6.34], [2.556, 3.998, 7.324], [0.338, 6.964, 11.274], [6.007, 0.381, 13.353], [6.244, 1.52, 10.564], [2.196, 0.712, 11.542], [6.7, 4.818, 6.845], [1.29, 4.928, 7.735], [3.637, 2.435, 14.566], [8.787, 9.639, 9.272], [6.339, 5.713, 24.602], [1.088, 8.467, 22.841], [2.992, 3.285, 19.4], [1.08, 5.739, 22.65], [2.864, 4.548, 21.027], [8.015, 4.679, 18.99], [1.148, 7.242, 18.987], [4.592, 8.469, 22.829], [4.591, 0.494, 22.644], [6.339, 0.463, 24.597], [6.335, 7.243, 20.536], [2.836, 5.714, 24.596], [9.841, 9.587, 23.139], [8.087, 1.75, 24.234], [4.528, 4.604, 18.992], [8.087, 6.998, 24.231], [1.094, 0.271, 20.454], [2.587, 1.68, 20.515], [9.799, 4.53, 21.023], [4.588, 1.751, 24.228], [4.587, 3.217, 22.839], [4.478, 0.466, 20.55], [7.892, 7.248, 18.535], [9.838, 8.151, 24.666], [4.021, 6.925, 11.812], [9.598, 3.335, 19.332], [6.336, 8.154, 24.653], [4.626, 5.997, 20.496], [4.588, 7.004, 24.223], [6.326, 10.267, 21.093], [6.336, 2.904, 24.663], [4.896, 2.153, 19.597], [1.084, 3.214, 22.838], [9.836, 5.71, 24.602], [8.094, 8.464, 22.841], [8.189, 0.373, 20.439], [9.834, 4.333, 23.131], [9.835, 2.902, 24.659], [10.135, 6.203, 17.047], [10.14, 1.547, 19.975], [7.938, 6.017, 20.517], [2.835, 4.335, 23.131], [10.153, 9.08, 17.456], [2.842, 8.153, 24.652], [10.475, 4.454, 16.214], [9.842, 0.461, 24.61], [5.816, 7.952, 14.847], [2.873, 7.008, 20.666], [2.836, 2.903, 24.658], [2.841, 9.586, 23.128], [8.094, 0.488, 22.653], [4.59, 5.738, 22.646], [9.846, 9.75, 20.996], [1.087, 1.75, 24.23], [2.843, 0.462, 24.595], [1.632, 3.817, 15.316], [0.527, 1.564, 13.032], [9.723, 6.934, 20.283], [6.301, 3.496, 19.016], [6.338, 4.335, 23.133], [8.085, 3.21, 22.839], [1.085, 7.0, 24.23], [6.082, 3.157, 17.003], [6.299, 4.596, 20.941], [8.086, 5.738, 22.65], [1.102, 5.839, 20.518], [1.092, 4.278, 19.154], [2.857, 9.648, 20.966], [1.084, 0.492, 22.65], [7.737, 2.213, 19.714], [6.345, 9.586, 23.128], [2.95, 8.356, 19.072], [1.699, 10.068, 18.661], [4.69, 9.669, 19.038], [6.845, 3.99, 14.209], [5.963, 8.486, 16.783], [8.675, 6.351, 12.558], [1.986, 3.43, 12.475], [2.53, 8.173, 17.047], [7.517, 6.814, 15.343], [9.392, 4.667, 14.649], [6.085, 6.413, 13.295], [6.242, 8.422, 18.598], [5.522, 3.181, 15.247], [6.009, 1.453, 14.545], [7.527, 9.809, 18.908], [0.675, 1.025, 15.781], [4.622, 7.201, 18.77], [4.449, 0.182, 12.846], [10.285, 0.081, 13.894], [3.048, 0.16, 16.167], [9.81, 7.499, 18.306], [2.678, 2.583, 17.54], [2.912, 4.334, 13.826], [2.353, 1.868, 15.887], [1.44, 9.562, 16.577], [9.732, 3.151, 17.371], [7.872, 5.584, 14.056], [2.278, 6.104, 13.59], [6.492, 9.433, 13.836]]}, "structure_after_r2SCAN": {"cell_angstrom": [10.5, 10.5, 30.0], "elements": "O O Si O O O O Si O O O Si O O O Si O Si Si O O O O O O O Si O Si Si O O O Si O O Si O Si O Si O O O O Si O O Si O Si O O O O Si O O Si O O Si Si O O Si Si O Si Si O O O O Hf O O O O O O O O O Hf Hf O Hf Hf O O Hf O Hf O O O Hf O Hf Hf O O O O O O Hf Hf O O O Hf Hf O O Hf O Hf O O Hf O O O Hf O O O O Hf Hf O Hf O O O Hf O O O O Hf Hf O O O O O O O O O O Ta Nb O O O O O Nb O Ta O Ta Ta Ta O Ta O O", "tags": "1000100110000110010010110010011010101111100110011111001110000100111100112212111222122212111221121121212122212211121212112222122111122211211121211111111111111111111111111111", "positions_angstrom": [[6.394, 8.57, 10.081], [10.329, 9.98, 5.559], [3.38, 1.358, 6.262], [6.757, 5.049, 8.456], [0.81, 9.254, 9.989], [6.169, 8.656, 5.759], [4.841, 9.188, 7.941], [2.988, 7.372, 12.974], [4.065, 4.664, 15.338], [3.032, 5.545, 5.334], [8.821, 7.913, 5.635], [7.364, 7.682, 6.302], [7.902, 3.769, 6.487], [8.448, 7.099, 10.212], [2.313, 2.65, 10.076], [0.332, 0.782, 6.377], [10.494, 8.426, 7.667], [3.624, 2.442, 9.262], [10.331, 9.633, 8.756], [9.469, 2.91, 8.483], [9.233, 4.69, 10.59], [4.723, 3.605, 9.083], [5.958, 5.238, 10.92], [6.23, 0.469, 9.241], [10.488, 4.592, 6.779], [1.016, 7.548, 5.368], [10.15, 3.635, 9.778], [3.54, 8.05, 5.996], [9.413, 3.357, 6.922], [5.114, 5.655, 12.234], [8.387, 0.608, 13.865], [0.295, 0.471, 7.981], [10.513, 2.445, 10.779], [10.304, 8.426, 6.037], [3.848, 7.978, 14.183], [1.853, 0.997, 5.942], [0.662, 8.517, 11.436], [4.416, 4.326, 12.846], [3.764, 0.337, 11.441], [6.771, 0.859, 11.864], [1.388, 2.127, 11.605], [9.912, 2.078, 6.055], [6.963, 6.157, 5.999], [6.923, 2.904, 10.148], [0.836, 4.629, 9.233], [3.625, 4.202, 6.1], [1.872, 6.428, 7.499], [2.07, 8.481, 12.252], [7.825, 8.288, 9.387], [4.078, 9.681, 10.365], [6.093, 4.24, 9.676], [10.073, 9.345, 12.286], [3.558, 1.579, 7.869], [3.666, 2.724, 5.41], [4.551, 1.653, 10.601], [5.356, 9.575, 9.387], [0.275, 9.074, 14.916], [4.324, 0.111, 5.795], [2.386, 6.914, 6.016], [5.187, 4.408, 6.468], [7.48, 7.823, 7.902], [9.336, 6.191, 11.179], [4.714, 9.126, 6.34], [2.556, 3.998, 7.324], [0.269, 6.94, 11.244], [6.114, 0.42, 13.323], [6.273, 1.486, 10.489], [2.245, 0.707, 11.538], [6.7, 4.818, 6.845], [1.29, 4.928, 7.735], [3.386, 2.34, 14.699], [8.796, 9.597, 9.296], [5.654, 5.569, 24.601], [0.404, 8.323, 22.841], [2.324, 3.142, 19.412], [0.395, 5.595, 22.649], [2.149, 4.388, 21.018], [7.319, 4.505, 18.982], [0.454, 7.348, 19.18], [3.908, 8.325, 22.829], [3.906, 0.35, 22.644], [5.654, 0.319, 24.597], [5.656, 7.081, 20.556], [2.151, 5.57, 24.595], [9.156, 9.443, 23.138], [7.402, 1.606, 24.234], [3.855, 4.444, 18.992], [7.402, 6.854, 24.231], [0.417, 0.142, 20.455], [1.902, 1.55, 20.527], [9.168, 4.366, 20.998], [3.904, 1.607, 24.228], [3.902, 3.073, 22.838], [3.804, 0.313, 20.547], [7.238, 7.058, 18.583], [9.153, 8.007, 24.666], [3.983, 6.747, 11.834], [8.875, 3.177, 19.34], [5.651, 8.01, 24.653], [3.96, 5.84, 20.494], [3.903, 6.86, 24.222], [5.648, 10.122, 21.089], [5.651, 2.76, 24.662], [4.177, 1.992, 19.569], [0.399, 3.07, 22.838], [9.151, 5.566, 24.601], [7.41, 8.32, 22.841], [7.525, 0.215, 20.453], [9.149, 4.189, 23.131], [9.15, 2.758, 24.659], [9.68, 5.999, 17.366], [9.46, 1.401, 19.99], [7.257, 5.851, 20.506], [2.15, 4.191, 23.131], [9.562, 8.962, 17.405], [2.157, 8.009, 24.652], [10.402, 4.263, 16.706], [9.157, 0.317, 24.61], [5.713, 7.908, 14.826], [2.236, 6.857, 20.678], [2.151, 2.759, 24.658], [2.156, 9.442, 23.127], [7.409, 0.344, 22.653], [3.905, 5.594, 22.646], [9.179, 9.595, 20.995], [0.402, 1.606, 24.23], [2.158, 0.318, 24.595], [1.334, 3.784, 15.276], [0.551, 1.484, 12.992], [9.042, 6.79, 20.332], [5.622, 3.324, 19.034], [5.654, 4.191, 23.132], [7.4, 3.066, 22.838], [0.4, 6.856, 24.23], [5.567, 2.895, 17.076], [5.615, 4.436, 20.955], [7.401, 5.594, 22.649], [0.424, 5.768, 20.525], [0.462, 4.31, 19.025], [2.19, 9.508, 20.969], [0.399, 0.348, 22.649], [7.064, 2.054, 19.728], [5.66, 9.442, 23.127], [2.318, 8.249, 19.098], [1.077, 10.0, 18.673], [4.068, 9.522, 19.044], [6.773, 4.14, 14.672], [5.462, 8.302, 16.808], [8.722, 6.12, 12.665], [1.958, 3.402, 12.484], [1.877, 8.044, 17.084], [7.511, 7.013, 15.396], [9.387, 4.883, 15.111], [6.068, 6.386, 13.352], [5.618, 8.246, 18.625], [5.272, 3.184, 15.286], [5.946, 1.624, 14.386], [6.939, 9.618, 18.935], [0.23, 1.014, 15.672], [3.957, 7.047, 18.766], [4.534, 0.198, 12.81], [10.062, 0.11, 13.769], [2.519, 0.111, 16.368], [9.153, 7.43, 18.354], [1.832, 2.629, 17.512], [2.72, 4.322, 13.929], [1.936, 1.792, 15.845], [0.867, 9.49, 16.621], [9.225, 2.972, 17.423], [7.899, 5.614, 14.285], [2.157, 6.079, 13.571], [6.41, 9.468, 13.973]]}, "run_times": ["melt and quench of 2 cells with the learned potential PET-MAD, 64 runs (172 atoms): 3,466 to 6,627 s each on 4 vCPUs (AMD EPYC, Intel Xeon).", "r²SCAN relaxation, 128 runs (172 atoms): 137 to 808 s each on 16 vCPUs (AMD EPYC, Intel Xeon).", "HSE06 single point, 4 runs (172 atoms): 474 to 618 s each on 16 vCPUs (AMD EPYC)."]}